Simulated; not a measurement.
{"formula": "Ca2MgZn5", "space_group": "Cmcm", "property": "vacancy", "of": {"defect": "Mg vacancy", "charge": 0}, "method": {"name": "r²SCAN supercell, relaxed in a fixed cell", "program": "dft", "known_error": "In 25 pure metals the vacancy's energy was 0.3 eV from the measured one on average and up to 1.1 eV off; no alloy or metallic compound was checked, and of magnetic compounds only two oxides, whose O vacancies were 0.3 and 0.9 eV too high."}, "notes": ["It is in a supercell of 48 atoms that repeats every 9.3 Å.", "Its cell was run without spin, so no moment was looked for.", "In the compound the chemical potential of Mg is at most its element's, and wherever it is lower, the vacancy costs less by as much."], "caution": "Some of these results are doubtful; see the notes after them.", "structure": {"cell": {"a": 4.39, "b": 16.286, "c": 9.298}, "sites": [["Ca", "4a", 0, 0, 0], ["Ca", "4c", 0, 0.2046, 0.25], ["Mg", "4c", 0, 0.5581, 0.25], ["Zn", "4c", 0, 0.3921, 0.25], ["Zn", "8f", 0, 0.184, 0.6119], ["Zn", "8f", 0, 0.3423, 0.5136]], "relaxed_in": "r²SCAN", "starting_structure": "a calculated one from the Alexandria database"}, "values": {"formation_energy_with_its_atom_put_in_its_element_eV": 0.44, "the_same_with_no_atom_moved_eV": 0.64, "element_as": "hcp Mg (space group P6_3/mmc)", "change_of_net_moment_muB": null}, "ground_state": {"method": "r²SCAN", "program": "dft", "energy_above_hull_meV_per_atom": 88, "magnetic_order": "none"}, "notes_on_the_results": {"notes": ["Relaxing moves the nearest atoms: 3 Zn by 0.05 Å outwards on average; 2 Ca by 0.11 Å inwards.", "One Ca lies 7.0 Å away, about as far as the supercell reaches, yet its bond to one Zn, which is 5.2 Å from the defect, goes from 3.66 to 3.80 Å. So the distortion may be that of the defect and its copies together, and a lone one's may differ. A learned potential (PET-OMat) gave DFT its first guess, and found no other low minimum by pushing the atoms around this vacancy."]}, "run_times": {"this_property": ["The learned potential PET-OMat, relaxations of a supercell with a vacancy (47 atoms, 1 defect position): 35 s on 16 vCPUs (AMD EPYC).", "r²SCAN relaxation in a fixed cell, 2 runs (3×3×3 k-mesh, 4 steps): 31 s (48 atoms) and 44 s (47 atoms) on 16 vCPUs.", "r²SCAN single point, 4 runs: from 15 s (47 atoms, 3×3×3 k-mesh) to 2.1 min (48 atoms, 160 k-points) on 16 vCPUs, summing to 5.7 min.", "r²SCAN single point (16 atoms, 81 k-points): 21 s on 4 vCPUs (Intel Xeon).", "Together these used 2.0 vCPU-hours.", "Its runs, timed or not, include those on the perfect crystal, but not any shared ones behind its element's energy."]}}